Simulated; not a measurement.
{"formula": "Fr2Rb3AtO6", "space_group": "C2/m", "property": "electric field gradients and quadrupole couplings", "method": {"name": "r²SCAN", "program": "dft", "known_error": "In our tests on 74 crystals, 83 quadrupole couplings of various elements lay typically 10% from the measured ones, and within 25% four times in five, though small ones can be far off."}, "notes": ["The gradients are for atoms at rest. Vzz is the tensor's principal value of largest size. A coupling is the size of eQVzz/h, for the isotope's tabulated quadrupole moment Q (Stone, IAEA, INDC(NDS)-0833, 2021). A site's number counts its element's sites in the structure's order.", "Spin–orbit coupling is left out, which can move the gradients at and beside At. In our tests it moved some heavy elements' by next to nothing, and Bi's in Bi₂Se₃ by over half.", "We haven't compared a gradient at Fr and At with measurement, so the known error doesn't cover it.", "The remaining notes are on the crystal's structure and ground state.", "Nearly all the compounds of At and Fr from which the hull is built are copies of like elements' compounds, so a missing competing phase is likelier than usual.", "Spin–orbit coupling, left out unless a result names it, is strong in At. In our r²SCAN tests it raised four astatides' formation energies by 0.2 eV per At atom, lowered KAtF₄'s by as much, and narrowed the astatides' gaps by up to 0.9 eV.", "The gap in r²SCAN is typically 20 to 30% too narrow, by our tests."], "values": {"sites": {"Fr": {"Vzz_1e21_V_per_m2": -35.7, "asymmetry": 0.67}, "Rb1": {"Vzz_1e21_V_per_m2": -18.6, "asymmetry": 0.47, "Vzz_axis": "at 31° to its shortest bond (to O)", "isotope": "87Rb", "quadrupole_coupling_size_MHz": 60.2, "highest_NQR_line_MHz": 31.2}, "Rb2": {"Vzz_1e21_V_per_m2": 11.1, "asymmetry": 0.01, "Vzz_axis": "at 67° to its shortest bond (to O)", "isotope": "87Rb", "quadrupole_coupling_size_MHz": 35.9, "highest_NQR_line_MHz": 17.9}, "At": {"Vzz_1e21_V_per_m2": 1.55, "asymmetry": 0.6}, "O1": {"Vzz_1e21_V_per_m2": 15.3, "asymmetry": 0.0, "isotope": "17O", "quadrupole_coupling_size_MHz": 9.47, "highest_NQR_line_MHz": 2.84}, "O2": {"Vzz_1e21_V_per_m2": 15.4, "asymmetry": 0.02, "isotope": "17O", "quadrupole_coupling_size_MHz": 9.55, "highest_NQR_line_MHz": 2.86}}}, "structure": {"cell": {"a": 6.938, "b": 11.907, "c": 6.97, "beta": 112.59}, "sites": [["Fr", "4g", 0, 0.3229, 0], ["Rb", "2a", 0, 0, 0], ["Rb", "4h", 0, 0.1653, 0.5], ["At", "2d", 0, 0.5, 0.5], ["O", "4i", 0.3307, 0, 0.681], ["O", "8j", 0.1895, 0.3799, 0.6829]], "relaxed_in": "r²SCAN", "starting_structure": "a guess, made by putting other elements into another crystal's structure, with its cell estimated from like compounds, by learned potentials and a fit to DFT's volumes"}, "ground_state": {"method": "r²SCAN", "program": "dft", "energy_above_hull_meV_per_atom": 0, "magnetic_order": "none"}, "run_times": {"this_property": ["r²SCAN single point with electric field gradients (12 atoms, 160 k-points): 39 s on 4 vCPUs (Intel Xeon)."]}}